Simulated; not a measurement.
{"formula": "PbTiO3", "space_group": "Imma", "property": "electric field gradients and quadrupole couplings", "method": {"name": "r²SCAN", "program": "dft", "known_error": "In our tests on 74 crystals, 83 quadrupole couplings of various elements lay typically 10% from the measured ones, and within 25% four times in five, though small ones can be far off."}, "notes": ["The gradients are for atoms at rest. Vzz is the tensor's principal value of largest size. A coupling is the size of eQVzz/h, for the isotope's tabulated quadrupole moment Q (Stone, IAEA, INDC(NDS)-0833, 2021). A site's number counts its element's sites in the structure's order.", "Spin–orbit coupling is left out, which can move the gradients at and beside Pb. In our tests it moved some heavy elements' by next to nothing, and Bi's in Bi₂Se₃ by over half.", "We haven't compared a gradient at Pb with measurement, so the known error doesn't cover it.", "The remaining notes are on the crystal's structure and ground state.", "A real form can lie above another if it is made at high pressure or temperature. DFT can also misrank two forms, as r²SCAN puts rutile above anatase, and hcp Co above bcc.", "The gap in r²SCAN is typically 20 to 30% too narrow, by our tests."], "caution": "The crystal's structure or ground state is in some doubt; see the notes after the results.", "structure": {"cell": {"a": 5.564, "b": 7.861, "c": 5.57}, "sites": [["Pb", "4e", 0, 0.25, 0.4992], ["Ti", "4a", 0, 0, 0], ["O", "4e", 0, 0.25, 0.9778], ["O", "8g", 0.25, 0.0114, 0.25]], "relaxed_in": "r²SCAN", "starting_structure": "a calculated one from the Open Quantum Materials Database"}, "values": {"sites": {"Pb": {"Vzz_1e21_V_per_m2": -1.48, "asymmetry": 0.23}, "Ti": {"Vzz_1e21_V_per_m2": 0.096, "asymmetry": 0.5, "Vzz_axis": "along a", "isotope": "49Ti", "quadrupole_coupling_size_MHz": 0.575, "highest_NQR_line_MHz": 0.12}, "O1": {"Vzz_1e21_V_per_m2": 0.91, "asymmetry": 0.09, "isotope": "17O", "quadrupole_coupling_size_MHz": 0.566, "highest_NQR_line_MHz": 0.17}, "O2": {"Vzz_1e21_V_per_m2": 0.91, "asymmetry": 0.07, "isotope": "17O", "quadrupole_coupling_size_MHz": 0.564, "highest_NQR_line_MHz": 0.169}}}, "ground_state": {"method": "r²SCAN", "program": "dft", "energy_above_hull_meV_per_atom": 29, "magnetic_order": "none"}, "notes_on_the_results": {"notes": ["The remaining notes are on the crystal's structure and ground state.", "The crystal's relaxation began in space group Pnma with 20 atoms in the primitive cell, and ended within 0.03 Å of the higher symmetry of space group Imma.", "The crystal lies 29 meV per atom above another structure of this formula, a measured one (COD 2107521) in space group P4mm."]}, "run_times": {"this_property": ["r²SCAN single point with electric field gradients (10 atoms, 300 k-points): 10 s on 4 vCPUs (AMD EPYC)."]}}